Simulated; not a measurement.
{"formula": "Ca3Si", "space_group": "Pnma", "property": "orbital make-up of the electronic states", "method": {"name": "r²SCAN, with Löwdin's projections of the states", "program": "our DFT code", "known_error": "In our tests on 61 crystals, our DFT code and VASP agreed within 0.05 eV on a centre and 1 point on a share nine times in ten, but another choice of orbitals often changes a share by 10 to 60% of itself, and typically moves a centre by 0.1 eV, or by 0.3 for an early metal's d and 0.7 for a metal's p."}, "notes": ["Our DFT code projects the states on free atoms' orbitals, made orthogonal by Löwdin's method, and our own script averages over energy, so counts and shares are approximate.", "A shell's centre is the mean energy of the middle 80% of its filled states, over all its element's atoms, and its marks are the means around their 10% and 90% points. Its count includes its share of the bonds, so a formally empty shell has one too.", "Energies are from the Fermi level, and states are counted down to −17 eV. A shell may have gaps between its marks, so its centre is a mean and needn't be a level. Weight in a distant band can pull a mark far out, and the centre too.", "Densities of states are of both spins, and are converged to about 5%, except beside narrow peaks and in dips. Those at the Fermi level are averaged over about 0.1 eV, so beside a steep edge they take in its tail.", "The rest of the states lies in shells that aren't named, such as most elements' outer s, or in no orbital, as between the atoms. Most metals' empty p shells aren't projected on, so their neighbours' counts and shares take in part of that weight.", "The empty d shell of Ca is projected on for the shares, and not for the counts.", "The d shell of Ca is wide enough to take in part of the neighbours' states, so its weight at the Fermi level can be too high."], "values": {"filled_shells": {"Si 3p": {"electrons_per_atom": 4.4, "centre_eV": -1.66, "lower_mark_eV": -2.7, "upper_mark_eV": -0.6}}, "states_at_the_fermi_level_per_eV_per_atom": 0.23, "mean_states_per_eV_per_atom_in_ranges_from_the_fermi_level": {"−1.5 to 0 eV": 0.67, "−0.3 to 0 eV": 0.82, "0 to 0.3 eV": 0.23, "0 to 1.5 eV": 0.76}, "shares_at_the_fermi_level_percent": {"Ca 3d": 60, "Si 3p": 14, "the rest": 27}, "states_at_the_fermi_level_per_eV_per_atom_of_its_element": {"Ca 3d": 0.18, "Si 3p": 0.13}}, "structure": {"cell": {"a": 7.795, "b": 9.72, "c": 6.712}, "sites": [["Ca", "4c", 0.0349, 0.25, 0.1144], ["Ca", "8d", 0.1768, 0.0591, 0.677], ["Si", "4c", 0.3948, 0.25, 0.9649]], "relaxed_in": "r²SCAN", "starting_structure": "a calculated one from the Alexandria database"}, "ground_state": {"method": "r²SCAN", "program": "our DFT code", "energy_above_hull_meV_per_atom": 73, "magnetic_order": "none"}, "notes_on_the_results": {"notes": ["Within 1.5 eV of the Fermi level the density of states, per eV and atom and averaged over about 0.1 eV, is highest (1.26) at −1.25 eV. It stays above half of that from −1.68 to −1.07 eV, which reaches beyond those 1.5 eV. Within 1.5 eV of the Fermi level it is lowest (0.058) at −0.85 eV."]}, "run_times": {"this_property": ["Our DFT code, r²SCAN single point with density of states, 2 runs (16 atoms, 120 k-points, 630-point k-mesh for the density of states): 38 to 55 s each on 16 vCPUs.", "Of these, the runs added for the analysis of the shells (methods run: r²SCAN) used 15 vCPU-minutes.", "Of these, the runs added for the analysis of the Fermi level (methods run: r²SCAN) used 10 vCPU-minutes.", "A calculation may also rest on runs that weren't added for it."]}}